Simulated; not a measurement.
{"series": "Permittivity and gap: anatase TiO₂ with 3 M for Ti and 1 Li for Ti in 16 formula units, in the lowest arrangement found, stress-free", "what_changes": "M", "about": "These values are gathered from the members' own records, and the series may have further members that aren't given here. A pair of members is compared in the methods that have both. The methods disagree on it if two put it in opposite orders, each by more than any stated margin, and it's otherwise too close to tell if one is within that margin. Signs are counted likewise. A percentage is null where the mean size is within the margin. Agreement between methods doesn't show that they're right.", "quantities": [{"quantity": "1000 over the mean static permittivity", "methods_and_checks": ["DFT in VASP at 0 K, in small ordered cells, from structures that the learned potential PET-MAD proposed. Each functional has its own relaxations. A ferroelectric cell's permittivity is that of one frozen domain. So a dopant or strain that makes it more polar can lower it here, and yet raise it at room temperature, by bringing the Curie point nearer. No such permittivity has a check against measurements. Of the checks against measurements that bear on such cells, r²SCAN+rVV10 passed 1 and missed 3, as the members' records say. It missed the check of changes with doping and alloying. A doped cell is one arrangement in one shape of cell, either of which can decide the sign of a change."], "members": [{"member": "P", "note": "As the cell repeats, its added P and Li atoms form endless rows of sites under 4 Å apart. By formal charges, its ions' shifts give a polarisation in µC/cm² of 9.5 in r²SCAN+rVV10, 9.2 in PBEsol and 9.6 in the LDA.", "r²SCAN+rVV10": 35.4, "PBEsol": 33.2, "LDA": 38.6}, {"member": "Sb", "r²SCAN+rVV10": 32.4, "PBEsol": 29.0, "LDA": 34.5}, {"member": "Ta", "note": "As the cell repeats, its added Ta and Li atoms form endless sheets of sites under 4 Å apart. By formal charges, its ions' shifts give a polarisation in µC/cm² of 2.4 in r²SCAN+rVV10, 2.5 in PBEsol and 2.4 in the LDA. Its own record lists a doubt.", "r²SCAN+rVV10": 18.6, "PBEsol": 14.4, "LDA": 20.4}, {"member": "V", "note": "As the cell repeats, its added V and Li atoms form endless rows of sites under 4 Å apart. By formal charges, its ions' shifts give a polarisation in µC/cm² of 8.5 in r²SCAN+rVV10, 8.7 in PBEsol and 8.1 in the LDA. Its own record lists a doubt.", "r²SCAN+rVV10": 18.4, "PBEsol": 16.7, "LDA": 19.2}], "agreement": {"margin": 0.5, "all methods": {"on_each_member's_sign": {"agree": 4, "disagree": 0}, "on_each_pair's_order": {"agree": 5, "disagree": 1}}, "PBEsol against r²SCAN+rVV10": {"on_each_member's_sign": {"agree": 4, "disagree": 0}, "on_each_pair's_order": {"agree": 5, "disagree": 0, "too_close_to_tell": 1}, "mean_difference": -2.87, "mean_absolute_difference_as_percent_of_the_mean_size": 11.0, "mean_absolute_difference_in_changes_between_members_as_percent_of_their_mean_size": 13.4}, "LDA against r²SCAN+rVV10": {"on_each_member's_sign": {"agree": 4, "disagree": 0}, "on_each_pair's_order": {"agree": 5, "disagree": 0, "too_close_to_tell": 1}, "mean_difference": 1.98, "mean_absolute_difference_as_percent_of_the_mean_size": 7.5, "mean_absolute_difference_in_changes_between_members_as_percent_of_their_mean_size": 11.6}}}, {"quantity": "the permittivity between fields of ±1 MV/cm along the most polarisable axis", "methods_and_checks": ["DFT in VASP at 0 K, in small ordered cells, from structures that the learned potential PET-MAD proposed. Each functional has its own relaxations. Of the checks against measurements that bear on such cells, r²SCAN+rVV10 passed none and missed 1, as the members' records say. A doped cell is one arrangement in one shape of cell, either of which can decide the sign of a change."], "members": [{"member": "P", "note": "As the cell repeats, its added P and Li atoms form endless rows of sites under 4 Å apart.", "r²SCAN+rVV10": 31.3, "PBEsol": 35.6, "LDA": 28.4}, {"member": "Sb", "r²SCAN+rVV10": 35.9, "PBEsol": 40.2, "LDA": 33.4}, {"member": "Ta", "note": "As the cell repeats, its added Ta and Li atoms form endless sheets of sites under 4 Å apart. Its own record lists a doubt.", "r²SCAN+rVV10": 73.1, "PBEsol": 85.9, "LDA": 65.4}, {"member": "V", "note": "As the cell repeats, its added V and Li atoms form endless rows of sites under 4 Å apart. Its own record lists a doubt.", "r²SCAN+rVV10": 61.3, "PBEsol": 67.1, "LDA": 55.2}], "agreement": {"margin": 2.0, "all methods": {"on_each_member's_sign": {"agree": 4, "disagree": 0}, "on_each_pair's_order": {"agree": 6, "disagree": 0}}, "PBEsol against r²SCAN+rVV10": {"on_each_member's_sign": {"agree": 4, "disagree": 0}, "on_each_pair's_order": {"agree": 6, "disagree": 0}, "mean_difference": 6.8, "mean_absolute_difference_as_percent_of_the_mean_size": 13.5, "mean_absolute_difference_in_changes_between_members_as_percent_of_their_mean_size": 17.9}, "LDA against r²SCAN+rVV10": {"on_each_member's_sign": {"agree": 4, "disagree": 0}, "on_each_pair's_order": {"agree": 6, "disagree": 0}, "mean_difference": -4.8, "mean_absolute_difference_as_percent_of_the_mean_size": 9.5, "mean_absolute_difference_in_changes_between_members_as_percent_of_their_mean_size": 12.5}}}, {"quantity": "the gap, in eV", "methods_and_checks": ["DFT in VASP at 0 K, in small ordered cells, from structures that the learned potential PET-MAD proposed. Each functional has its own relaxations, but for the hybrids and any G₀W₀, which are on the r²SCAN+rVV10 structures. Of the checks against measurements that bear on such cells, HSE06 passed 1 and missed none, as the members' records say. A doped cell is one arrangement in one shape of cell, either of which can decide the sign of a change."], "members": [{"member": "P", "note": "As the cell repeats, its added P and Li atoms form endless rows of sites under 4 Å apart.", "r²SCAN+rVV10": 2.96, "PBEsol": 2.56, "LDA": 2.56, "HSE06": 4.13, "dielectric-dependent hybrid": 4.36}, {"member": "Sb", "r²SCAN+rVV10": 3.05, "PBEsol": 2.66, "LDA": 2.67, "HSE06": 4.27, "dielectric-dependent hybrid": 4.3}, {"member": "Ta", "note": "As the cell repeats, its added Ta and Li atoms form endless sheets of sites under 4 Å apart. Its own record lists a doubt.", "r²SCAN+rVV10": 2.53, "PBEsol": 2.13, "LDA": 2.1, "HSE06": 3.67, "dielectric-dependent hybrid": 3.6}, {"member": "V", "note": "As the cell repeats, its added V and Li atoms form endless rows of sites under 4 Å apart. Its own record lists a doubt.", "r²SCAN+rVV10": 2.22, "PBEsol": 1.91, "LDA": 1.83, "HSE06": 3.33, "dielectric-dependent hybrid": 3.23}], "agreement": {"margin": 0.02, "all methods": {"on_each_member's_sign": {"agree": 4, "disagree": 0}, "on_each_pair's_order": {"agree": 5, "disagree": 1}}, "PBEsol against r²SCAN+rVV10": {"on_each_member's_sign": {"agree": 4, "disagree": 0}, "on_each_pair's_order": {"agree": 6, "disagree": 0}, "mean_difference": -0.375, "mean_absolute_difference_as_percent_of_the_mean_size": 13.9, "mean_absolute_difference_in_changes_between_members_as_percent_of_their_mean_size": 9.6}, "LDA against r²SCAN+rVV10": {"on_each_member's_sign": {"agree": 4, "disagree": 0}, "on_each_pair's_order": {"agree": 6, "disagree": 0}, "mean_difference": -0.4, "mean_absolute_difference_as_percent_of_the_mean_size": 14.9, "mean_absolute_difference_in_changes_between_members_as_percent_of_their_mean_size": 5.5}, "HSE06 against r²SCAN+rVV10": {"on_each_member's_sign": {"agree": 4, "disagree": 0}, "on_each_pair's_order": {"agree": 6, "disagree": 0}, "mean_difference": 1.16, "mean_absolute_difference_as_percent_of_the_mean_size": 43.1, "mean_absolute_difference_in_changes_between_members_as_percent_of_their_mean_size": 12.3}, "dielectric-dependent hybrid against r²SCAN+rVV10": {"on_each_member's_sign": {"agree": 4, "disagree": 0}, "on_each_pair's_order": {"agree": 5, "disagree": 1}, "mean_difference": 1.18, "mean_absolute_difference_as_percent_of_the_mean_size": 44.0, "mean_absolute_difference_in_changes_between_members_as_percent_of_their_mean_size": 46.2}}}]}